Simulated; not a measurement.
{"step": "CH2C(O)CHCC(C)CC* + O* → CHC(O)CHCC(C)CC* + OH*", "face": "Ru(10-11)", "about": "Part of a network of reactions for the thermal atomic layer deposition of Ru on itself. The slab was cut from the crystal at rev-vdW-DF2's lattice (a = 2.711, c = 4.276 Å), and is 6.5 Å thick, with its lowest 50% of atoms held. In rev-vdW-DF2 its surface energy is 10% above that of the lowest face that was tried, (0001). In rev-vdW-DF2's tests of this slab with Cl, CO and an adatom, a finer k-mesh than the energies' moved an energy of adsorption by up to 0.02 eV (1.0%), a wider cell (where the site was the same) by 0.008 eV (0.4%), and more held layers by 0.09 eV (4.8%), where the percentages are of those energies' mean size.", "method": "Plane-wave PAW DFT in our DFT code. rev-vdW-DF2 made the structures and vibrations, from starts that learned potentials proposed, and r²SCAN+rVV10, optB88-vdW and RPBE are single points on those structures. optB88-vdW is close kin to rev-vdW-DF2, so their agreement shows little, and RPBE has no dispersion, so it binds large fragments too weakly. A star marks what is adsorbed. Each fragment is alone in its cell on a clean face, where a film that grows is crowded and rough. Energies are electronic, with no zero-point energy unless they say so. The slab is Ru96, with its lowest 48 atoms held, in a cell of 1.59 nm² by 22.5 Å, with a dipole correction. Its k-mesh is 2×2 shifted for structures and 2×2 shifted for energies, which are extrapolated from a Gaussian smearing of 0.2 eV. Each energy had a search for lower electronic states. rev-vdW-DF2's also tested for a magnet, and the other methods have spin only where it found one. Wavenumbers are with the slab held still, so by the reduced mass the stretch of a bond to one of its atoms is too low, by up to about half where that atom is much the lighter. Reactants and products are each at their lowest found, and apart, from runs that aren't among those timed here. Atoms count as bonded within 1.22 times the sum of their covalent radii plus 0.1 Å, and hollows of different stacking aren't told apart.", "search": "The learned potential PET-MAD began 18 scans and 40 guesses with the bonds half made, and refined the lowest, which it also tried at 24 other places. Another learned potential climbed from 32 copies of the lowest tops. DFT tried 2 of the lowest paths, and a lower one may exist. Moves between sites and conformers are taken to be faster than the step. One calculator jumped between all these structures, which is the likely cause of any warning on its trajectory's energy.", "known_errors": ["Against 15 barriers of small molecules on Ru, Rh, Ir and NiAl, derived from measurements (three are those of functionals that match molecular beams, one of them RPBE), the mean absolute error was 0.41 eV (46% of the mean size) in rev-vdW-DF2, 0.50 (55%) in r²SCAN+rVV10, 0.35 (39%) in optB88-vdW and 0.16 (18%) in RPBE. On average rev-vdW-DF2 put the 7 from the gas 0.56 eV (77%) too low, the 5 splittings on the surface 0.29 eV (31%) too low and the 3 recombinations 0.28 eV (22%) too high. In rev-vdW-DF2, 29 differences between them of over 0.2 eV (0.87 on average) were 58% off, and 86% had the right sign. So rev-vdW-DF2 missed our pass mark (0.2 eV and 25%, with differences under 50% off and 85% right in sign). RPBE met it. Trends between faces are barely tested. No measured case had a halogen, a precursor or a large ligand, or was on Mo or a silicide.", "A random 162 steps were searched again on PET-MAD alone, about three times as hard and from another seed. In rev-vdW-DF2 its top was over 0.1 eV lower (about 14% of a typical barrier) in 24, and that much higher in 11. Only 10 of the lower ones were converged saddles that lead to the products, and those were at most 0.5 eV lower.", "As a test of the program alone, VASP made r²SCAN+rVV10 single points on the same structures for 1099 steps of smaller fragments without spin. Its barriers differed from our DFT code's by a mean 0.004 eV (0.6% of their mean size), and by at most 0.03."], "outcome": "The top is a saddle that was converged on DFT's forces, with a negative curvature along its mode. DFT relaxations from its two sides gave the structures before and after it. Those could stop at 0.05 eV/Å, so either may be a shelf and no true minimum.", "top_above_the_reactants_eV": {"rev-vdW-DF2": 1.22, "r²SCAN+rVV10": 1.26, "optB88-vdW": 1.25, "RPBE": 1.19, "range": "0.07 eV, 6% of their mean size (0.04 eV without RPBE)"}, "reaction_energy_eV": {"rev-vdW-DF2": 0.49, "r²SCAN+rVV10": 0.42, "optB88-vdW": 0.54, "RPBE": 0.56, "range": "0.14 eV, 28% of their mean size (0.12 eV without RPBE)", "signs": "agree"}, "rates": {"about": "By transition-state theory, at kT/h over the highest in free energy of the top and the two sides, with no tunnelling, diffusion or count of equivalent paths. Where two fragments meet, a constant is per site, and is to be multiplied by both coverages. The adsorbate's atoms vibrate harmonically on a rigid slab, with imaginary modes and those under 50 cm⁻¹ raised to that, which understates the entropy of what is loosely bound.", "°C": [200, 300, 400], "forward": {"rev-vdW-DF2_zero_point_change_to_the_top_eV": -0.14, "rev-vdW-DF2_prefactor_over_the_top_at_300_°C_per_s": "4.7e+12", "log10_rate_constant_per_s": {"rev-vdW-DF2": [1.1, 3.2, 4.6], "r²SCAN+rVV10": [0.7, 2.8, 4.3], "optB88-vdW": [0.8, 2.9, 4.4], "RPBE": [1.4, 3.4, 4.8], "range": [0.7, 0.6, 0.5], "range_without_RPBE": [0.4, 0.4, 0.3]}}, "backward": {"rev-vdW-DF2_zero_point_change_to_the_top_eV": -0.12, "rev-vdW-DF2_prefactor_over_the_top_at_300_°C_per_s": "3.8e+12", "log10_rate_constant_per_s": {"rev-vdW-DF2": [6.1, 7.2, 8.0], "r²SCAN+rVV10": [4.9, 6.2, 7.2], "optB88-vdW": [6.3, 7.4, 8.2], "RPBE": [7.1, 8.0, 8.7], "range": [2.2, 1.8, 1.5], "range_without_RPBE": [1.4, 1.2, 1.0]}}}, "in_rev-vdW-DF2": {"apart": {"CH2C(O)CHCC(C)CC*": "C to 2 Ru (×3); C to 1 Ru (×4); C to 4 Ru; O to 2 Ru", "O*": "O to 3 Ru", "CHC(O)CHCC(C)CC*": "C to 4 Ru (×2); C to 2 Ru (×3); C to 1 Ru (×3); O to 2 Ru", "OH*": "O to 3 Ru"}, "along_the_path": {"before": {"eV_against_the_top_on_the_structures_mesh": -0.81, "parting_C9–H10_Å": 1.11, "forming_H10–O13_Å": 2.48, "bonded": "C to 4 Ru; C to 2 Ru (×3); C to 1 Ru (×3); C to 3 Ru; O to 2 Ru (×2)"}, "top": {"eV_against_the_top_on_the_structures_mesh": 0.0, "parting_C9–H10_Å": 1.4, "forming_H10–O13_Å": 1.3, "bonded": "C to 4 Ru; C to 2 Ru (×3); C to 1 Ru (×3); C to 3 Ru; O to 2 Ru (×2)"}, "after": {"eV_against_the_top_on_the_structures_mesh": -0.73, "parting_C9–H10_Å": 2.55, "forming_H10–O13_Å": 0.98, "bonded": "C to 4 Ru; C to 2 Ru (×3); C to 1 Ru (×3); C to 3 Ru; O to 2 Ru (×2)"}}, "at_the_top": {"bonds_to_the_slab_Å": {"C1–Ru(s)": [2.02, 2.04, 2.47, 2.47], "C2–Ru(s)": [2.06, 2.24], "C3–Ru(s)": [2.13], "C4–Ru(s)": [1.95, 2.03, 2.51], "C5–Ru(s)": [2.08, 2.23], "C6–Ru(s)": [2.23], "C8–Ru(s)": [2.18], "C9–Ru(s)": [2.17, 2.3], "O12–Ru(s)": [2.11, 2.16], "O13–Ru(s)": [2.01, 2.02]}, "own_bonds_Å": {"C1–C2": 1.38, "C2–C3": 1.46, "C3–C4": 1.46, "C3–C5": 1.47, "C5–C6": 1.44, "C6–C8": 1.46, "C8–C9": 1.43, "C9–H10": 1.4, "C8–O12": 1.37}, "bader_charge_e": -2.75, "bader_charges_e": {"C1": -0.41, "C2": -0.29, "C3": -0.02, "C4": -0.43, "C5": -0.23, "C6": -0.09, "C8": 0.48, "C9": -0.38, "O12": -1.01, "O13": -0.9}, "work_function_eV": {"clean": 5.2, "with_it": 5.08}, "d_band_centre_of_the_bonded_atoms_when_clean_eV": -1.37, "largest_move_of_a_slab_atom_Å": 0.27, "wavenumbers_cm-1": "1622i 174 193 223 273 286 318 342 359 372 384 391 422 440 492 505 526 538 573 581 611 637 698 716 788 844 880 1010 1045 1112 1139 1175 1206 1240 1310 1351 1364 3019 3041", "structure_Å": "C1 0.00 0.00 1.04; C2 0.75 1.05 1.53; C3 2.16 1.35 1.72; C4 2.44 2.64 1.09; C5 3.18 0.31 1.64; C6 3.16 -1.02 2.21; H7 2.46 -1.34 2.98; C8 4.35 -1.80 1.87; C9 4.26 -3.22 1.68; H10 5.41 -4.01 1.69; H11 3.55 -3.77 2.30; O12 5.47 -1.10 1.54; O13 6.41 -4.84 1.57; Ru(s) 2.03 0.55 -0.25; Ru(s) 0.29 -1.57 -0.20; Ru(s) -1.79 0.07 0.07; Ru(s) -0.09 2.29 0.11; Ru(s) 3.83 2.71 -0.27; Ru(s) 1.79 4.30 0.13; Ru(s) 4.65 0.28 0.17; Ru(s) 2.92 -2.03 0.24; Ru(s) 4.86 -3.64 -0.37; Ru(s) 6.62 -1.52 -0.24; Ru(s) 7.49 -4.03 0.08; Ru(s) 5.76 -6.08 0.11"}}, "notes": ["Whatever has over nine atoms other than H is in a wider cell than the rest. Each energy is taken against its own cell's clean slab."], "run_times": ["a search for a fragment's poses with the learned potential PET-MAD (108 atoms): 748 s on 16 vCPUs (Intel Xeon).", "a search for a step's saddles with the learned potential PET-MAD (109 atoms): 1,203 s on 16 vCPUs (Intel Xeon).", "rev-vdW-DF2 search for a saddle and its ends in our DFT code, with the learned potential PET-MAD choosing the steps (109 atoms): 2,891 s on 16 vCPUs (Intel Xeon).", "rev-vdW-DF2 relaxation of a slab in our DFT code (96 atoms): 107 s on 16 vCPUs (Intel Xeon).", "rev-vdW-DF2 single point on a slab in our DFT code, with a search for lower electronic states, 3 runs (96 to 109 atoms): 80 to 923 s each on 16 vCPUs (Intel Xeon).", "r²SCAN+rVV10 single point on a slab in our DFT code, with a search for lower electronic states, 2 runs (96 to 109 atoms): 357 to 937 s each on 16 vCPUs (Intel Xeon).", "optB88-vdW single point on a slab in our DFT code, with a search for lower electronic states, 2 runs (96 to 109 atoms): 49 to 85 s each on 16 vCPUs (AMD EPYC, Intel Xeon).", "RPBE single point on a slab in our DFT code, with a search for lower electronic states, 2 runs (96 to 109 atoms): 49 to 74 s each on 16 vCPUs (AMD EPYC).", "searches for saddles and their ends with a learned potential, and not DFT (109 atoms): 21 s on one shared H100.", "rev-vdW-DF2 force constants of an adsorbate by finite differences in our DFT code, 3 runs (109 atoms): 1,237 to 1,444 s each on 16 vCPUs (AMD EPYC, Intel Xeon)."]}